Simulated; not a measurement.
{"material": "amorphous Zr₃₆La₂₆Si₂₆Ti₁₂ oxide", "nominal_atomic_percent": {"La": 9.06, "O": 65.16, "Si": 9.06, "Ti": 4.18, "Zr": 12.54}, "how_its_cells_were_made": "The learned potential PET-MAD-S 1.6 cooled 6 melts of about 100 atoms (starting temperature 3900 to 4400 K) at 87 to 97 K/ps, with its pressure corrected to DFT's, to 45% of their starting temperature, and then to 300 K in a few ps. VASP, in r²SCAN+rVV10 without spin, then relaxed each glass's atoms and volume at 0 K. Springs kept the hot anions from pairing. So fast a quench leaves more disorder than a real glass has, and the composition may really crystallise or unmix.", "cell": "Number 2 of 6. One cell's values scatter about the glass's.", "atoms_in_the_cell": {"La": 8, "O": 64, "Si": 9, "Ti": 5, "Zr": 12}, "structure": {"method": "A learned potential's quench, last relaxed in r²SCAN+rVV10 by our DFT code.", "cubic_cell_side_angstrom": 10.91, "positions_angstrom": {"La": [[10.17, 2.5, 8.79], [8.18, 7.99, 1.6], [0.31, 9.59, 7.37], [7.8, 2.08, 2.82], [3.18, 0.11, 4.39], [10.54, 10.11, 3.29], [4.28, 10.01, 7.98], [5.7, 5.86, 3.57]], "O": [[9.9, 3.19, 2.26], [3.59, 6.42, 4.99], [10.21, 8.31, 4.9], [8.09, 1.57, 8.38], [1.63, 7.67, 6.41], [0.75, 1.03, 1.61], [8.83, 9.51, 7.81], [10.76, 0.12, 9.77], [2.38, 1.28, 10.17], [1.91, 2.6, 4.91], [8.08, 10.1, 2.9], [9.3, 1.29, 0.64], [5.25, 10.24, 3.4], [7.09, 7.51, 7.55], [5.56, 8.51, 9.53], [6.79, 2.83, 6.12], [3.93, 7.36, 7.52], [1.14, 4.86, 2.92], [6.54, 10.51, 8.21], [6.28, 6.54, 1.3], [1.51, 7.46, 3.34], [2.45, 0.4, 7.36], [8.05, 10.39, 10.34], [4.84, 1.21, 9.42], [3.75, 9.1, 5.66], [7.61, 5.4, 9.01], [5.56, 5.23, 7.39], [0.83, 2.58, 7.23], [4.58, 1.2, 6.19], [3.78, 4.36, 3.09], [10.15, 9.57, 0.93], [9.39, 3.2, 5.91], [0.43, 5.47, 5.36], [1.98, 9.56, 2.14], [0.15, 6.58, 0.06], [7.16, 3.01, 10.38], [0.18, 3.31, 0.11], [8.72, 5.38, 0.48], [9.68, 1.21, 3.9], [2.53, 7.3, 0.69], [4.21, 3.59, 5.65], [3.77, 9.84, 0.24], [1.49, 8.88, 9.87], [6.22, 3.91, 1.83], [4.92, 5.82, 10.15], [4.04, 3.18, 0.22], [6.95, 7.81, 3.86], [8.26, 7.83, 10.11], [7.94, 5.33, 6.38], [2.05, 6.29, 9.18], [3.46, 3.28, 8.67], [10.57, 7.39, 8.3], [10.37, 4.82, 8.47], [9.79, 6.49, 2.78], [7.61, 4.19, 4.07], [9.95, 0.64, 6.81], [6.11, 9.14, 1.12], [5.53, 2.1, 3.88], [4.1, 7.77, 2.45], [0.93, 10.9, 5.01], [7.31, 10.64, 5.53], [2.44, 4.84, 6.91], [6.09, 1.09, 1.12], [3.6, 0.95, 2.12]], "Si": [[10.62, 2.19, 1.18], [9.57, 10.68, 10.82], [5.35, 2.45, 5.46], [3.24, 7.61, 6.06], [3.66, 2.23, 9.91], [1.48, 7.31, 10.31], [7.98, 3.89, 5.61], [2.53, 8.01, 2.23], [7.0, 5.89, 7.57]], "Ti": [[5.01, 10.58, 1.55], [8.14, 0.13, 7.13], [7.3, 8.8, 8.87], [10.9, 6.86, 4.2], [6.84, 9.6, 4.09]], "Zr": [[2.77, 2.39, 6.92], [0.74, 5.9, 7.34], [9.44, 6.26, 9.58], [4.85, 7.72, 0.35], [10.85, 1.84, 5.39], [4.52, 2.8, 2.1], [1.79, 10.59, 0.27], [6.71, 4.85, 0.05], [2.43, 4.64, 4.59], [3.89, 5.48, 8.39], [6.81, 1.15, 9.91], [10.64, 5.01, 1.6]]}}, "density": {"method": "The volume that VASP's r²SCAN+rVV10 gave after the learned potential's quench.", "known_error": "It was 4% from the measured density (root mean square) in 45 oxide glasses and dense films.", "g_per_cm3": 4.76}, "thermal_conductivity": {"method": "Calculated by the harmonic theory of Allen and Feldman, in r²SCAN+rVV10 without spin, by our plane-wave PAW DFT code. That relaxed the cell's atoms again at its volume, to 0.003 eV/Å, and found its force constants by perturbation theory, at 500 eV and Γ. They were interpolated to 4×4×4 wavevectors, with the long-ranged forces of the Born charges. A mode's diffusivity sums its couplings to the others by the heat flux, and we gave that sum's delta function a Gaussian's standard deviation of 1.2 meV, which is four spacings of the lower half of the modes. The modes have Bose–Einstein statistics, and the structure is frozen at every temperature. Anharmonicity, the long free paths of sound waves, any electrons' heat and a film's interfaces are left out.", "known_error": "It usually reads low, and it failed its check on films. For about 55 bulk oxide glasses at room temperature, it gave a median 0.8 of the measured value, and 0.65 to 1.1 for eight in ten. About a quarter of those were measured as diffusivities, which we multiplied by our own heat capacities. For 19 oxide and nitride films the median was 0.8 too, but that range was 0.5 to 1.6, and it predicted the changes between one laboratory's films no better than assuming none. In–Zn and In–Ga–Zn oxides read 0.45 to 0.75, and no oxide of Hf or Zr could be checked. Other temperatures are nearly unchecked, and the cold values can be much lower still, as Si₃N₄'s was at 100 K.", "at_300_k_w_per_m_k": 0.806, "along_x_y_and_z_at_300_k_w_per_m_k": [0.837, 0.829, 0.752], "by_temperature_w_per_m_k": {"100 K": 0.414, "150 K": 0.567, "200 K": 0.675, "250 K": 0.751, "300 K": 0.806, "400 K": 0.876, "500 K": 0.915, "600 K": 0.94}}, "dielectric_response": {"method": "Perturbation theory in r²SCAN+rVV10 by our DFT code, on a shifted 2×2×2 mesh, with the ions' part from the harmonic modes at Γ. One soft mode can dominate that part in a cell.", "known_error": "These weren't themselves checked against measurements. In 356 oxide cells both constants were a median 2% above those of a method in VASP, whose static constant erred by about 25% against measured oxides. That one was 1.6 to 1.8 times too high for five of nine films with much La or Zr, and only 0.4 to 0.6 of the four highest measured constants, those of Nb₂O₅, SrTa₂O₆, LaLuO₃ and a bismuth borate.", "electronic_dielectric_constant": 3.95, "static_dielectric_constant": 18.0, "mean_born_charges_e": {"La": 4.26, "O": -2.32, "Si": 3.43, "Ti": 4.42, "Zr": 5.1}}, "run_times": ["r²SCAN+rVV10 relaxation, perturbation theory with a field and Allen–Feldman sums in our DFT code (98 atoms): 501 s on 16 vCPUs (AMD EPYC)."]}